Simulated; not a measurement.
{"film": "CoSi2", "face": "CoSi₂(111)", "precursor": "Co(Me-amd)2", "co_reactants": ["SiH3CH3"], "abbreviations": {"HMe-amd": "N,N'-dimethylacetamidine, C4H10N2", "Me-amd": "N,N'-dimethylacetamidinate, C4H9N2"}, "about": "A calculated cycle of thermal atomic layer deposition (ALD), in growth on one face of the film itself, so it says nothing of nucleation on another material. Its values are calculated, and use a measurement only where they say so. The precursor and the process may never have been tried, and volatility wasn't calculated. * marks an adsorbed species, (g) a gas and (s) a solid. Formulas show which atoms are joined, and no multiple bonds.", "caveat": "In rev-vdW-DF2's tests of this slab with Cl, CO and an adatom, a finer k-mesh than the energies' moved an energy of adsorption by up to 0.02 eV (1.6%), a wider cell (where the site was the same) by 0.01 eV (1.2%), and more held layers by 0.09 eV (7.5%), where the percentages are of those energies' mean size.", "series": ["Thermal ALD on CoSi₂(111) with SiH3CH3, in which the metal's precursor changes", "Thermal ALD on CoSi₂(111) from Co(Me-amd)2, in which the co-reactant changes", "Thermal ALD from Co(Me-amd)2 and SiH3CH3, in which the film or its face changes"], "conditions": "Co(Me-amd)2 at 10 Pa for 2 s, then SiH3CH3 at 100 Pa for 10 s, each followed by 5 s in vacuum.", "method": {"slab": "The slab was cut from the crystal at rev-vdW-DF2's lattice (a = 5.349 Å), and is 10.7 Å thick, with its lowest 50% of atoms held and Si outermost. In rev-vdW-DF2 it had the lowest surface energy of 18 endings of 9 low-index faces that aren't polar, each in its smallest cell, at chemical potentials midway between those of the film's equilibria with its two neighbouring solids.", "dft": "Plane-wave PAW DFT in our DFT code. Each adsorbed fragment and each step was calculated alone on a slab about 11 to 14 Å wide. Learned potentials proposed poses and paths, and rev-vdW-DF2 gave the structures and the adsorbates' harmonic vibrations. r²SCAN+rVV10, optB88-vdW and RPBE are single points on those. optB88-vdW is close kin to rev-vdW-DF2, so their agreement shows little. RPBE has no dispersion, and can leave a molecule unbound on those structures, which acts as a false barrier to its landing, so its kinetics means little for bulky precursors.", "network": "The steps were listed by rule: the loss of each ligand, the scissions of small fragments, chosen transfers of H and of ligands, and the ways to volatile products. A step outside that list may be faster. A metal complex or silane that any of our cycles doses is taken only in the pose in which it lands, even where a step makes it on the face. Some have a form that is lower by 0.2 to about 2 eV, so such a step can be far too slow. A larger ligand breaks down only by the one or two routes that a rough search with the learned potential PET-MAD found easiest, and takes H in one order. That choice matters: for one Ru precursor, adding other cycles' carbon fragments cut the growth 7 to 600 times, and the precursor's own deposition thousands of times.", "rates": "Harmonic transition-state theory, on the adsorbates' own modes less a saddle's lowest, with those under 50 cm⁻¹ raised to that, and ideal gases with their full entropy. There's no tunnelling, and equivalent paths count once. Diffusion and a molecule's landing in its adsorbed state are assumed to have no barrier. An atom joins or leaves a solid, with no barrier, as a bare adatom. On a flat face a lone one usually lies well above the solid, so the last ligand may leave more easily at a real step or island. A metal atom can also do so with one of the face's O, as at a kink, and in a further run with one halogen. Either can give etching, which may or may not be real. Where DFT's layers of a compound film's own elements, or of Al or Zn, gather into islands, atoms also pass straight between those and the solids, which can speed etching as well as growth, though a step's values are a lone adatom's. Other atoms first have to leave theirs.", "simulation": "Our own mean-field rate equations, with 15 sites a nm² and nothing fitted to measurements, ran from the clean face for up to 100 cycles. Residues can go on building up for thousands, so even a growth that isn't marked as still changing may later fall, or stop. By-products never return, one with a metal, Si or B but no C or H leaves no faster than its vapour pressure in that functional allows (where it isn't also a reactant, and the calculated solids and 100 Pa of O2 can make it up; RPBE's is often many powers of ten above the others', and can give false etching), and the face keeps its structure. In a cycle, residues stay on top and block the face, and a solid that their chemical potentials favour is only noted. The precursor was also run by itself, on the steps that all its cycles on this face share, and once more with its metal's carbides, nitrides, oxides and phosphides free to grow and one atomic layer of the film within reach. Any carbon of its own can also become graphite, with no barrier, in a third such run, and in no other. In those three its own O, and its N except on a nitride, are crowded as its other fragments are. No other solid has a surface of its own, so the model can miss the growth of an oxide that ends a real window. The cycles ended sooner only where they repeated exactly, or were very slow to integrate. Any others are marked as still changing if their deposit varied by over 5% plus 0.005 atoms a nm² in the last 30, unless they swing. A swing's mean can depend on the time steps. The metal and each calculated compound of the film's two elements can grow, with no barrier to nucleation or to mixing, though a bare metal atom reaches a compound only through its pure solid, and one atomic layer of the earlier film can react in each cycle, or in the whole of a reactant's run by itself. Many windows rest on that depth. Si or B that nothing takes up stays adsorbed, so its dose limits itself by assumption. Bare foreign adatoms that are under 1e-20 a site name no solid, unless the face also holds islands of them, or bare carbon chains.", "crowding": "A fragment's binding weakens as in DFT's layers of it, or of one with the same two or more atoms other than H, and steeply beyond the densest, which a small cell can make too sharp for a large ligand. Any other, and NH3, is raised by the layer's spreading pressure times its van der Waals footprint, and if it's volatile by at most its binding. Any attraction in DFT's layers is left out, unless single atoms gather into islands. A gas with a calculated vapour pressure counts as volatile above 1e-4 Pa, a sharp switch that can itself start or stop the growth. Only this cycle's own layers lend their curves, so another cycle on this face may crowd the same fragment differently. A molecule that may lie on top of the layer takes almost no room, so one that evaporates slowly can pile up past a layer. A metal complex's saddle is raised as its reactants are, and any other by the mean of its two sides. There are no hydrogen bonds between unlike species, so NH3 and H2O are hindered too much. In 5678 of our rev-vdW-DF2 calculations of a fragment or a saddle in a layer of another, made after this rule was chosen, the mean rise was 0.52 eV, and 0.80 eV by this rule, whose mean error was 0.50 eV (77% of the rises' mean size). 40% of those layers were of O, CO, Cl or F, and 75% on pure metals. A full layer can jam, since a step's products need their whole size in it, which can give a false lack of growth. Growth can be very sensitive to those sizes: making one residue 7% smaller cut one cycle's a hundredfold, and giving fragments that differ only in H their own sizes, in place of one, moved some onsets by over 200 K, in several functionals alike. The model also assumes that H crowds only H, that bare metal atoms crowd only each other, that a co-reactant's own O, N, halogen, Si, B, Al or Zn species crowd only each other (but for O beside a halide or oxide precursor), and that all the rest crowd each other. In DFT's layers those groups do crowd each other. The assumption stands in for a real layer's defects and for reactions on top of it, so the groups' amounts can add up to more than a real face holds. One further run has a single group. Where a layer was calculated in two cells, and its lone fragment binds more strongly in the wider one than in the narrower, that gain counts as part of the crowding here, also for the fragments that take its curve, and so isn't in the printed steps."}, "checks_against_measurements": ["This model missed our pass mark against published processes (70% of each outcome right, and temperatures within 50 K, better than guessing their median and 75% in order). So did an earlier version, whose cases guided its changes. It ran at its own doses, on flat faces, and is fitted to no case, but wasn't built blind to any. Growth counted, self-limited or not, at any temperature that the paper tried, unless one foreign solid stayed favoured. The figures are rev-vdW-DF2's. Its new cases are too few for a pass. Of 6 processes that grew the metal, it grew it in 3, but all of those are just old cases with one more dose. In 6 that grew an oxide or a nitride, it grew no metal, but nothing else either. For 7 precursors, its temperatures of decomposition were a mean 219 K from the published ones (42% of the absolute temperature; +162 K with its sign), or 120 K (23%; +40 K) if their carbon can become graphite, against 85 K for guessing their median. Many of the published ones are only upper bounds, and one is disputed. On the old cases, which are no test of the changes, it grew the metal in 19 of the 24 that did (RPBE in 4, and rev-vdW-DF2 in 2 if every adsorbate crowds every other), and wrongly in 3 of the 11 that didn't. It was off by 78 K (16%; +58 K) in 18 lowest reported temperatures of growth, against 47 K for guessing, and by 267 K (50%; +255 K) in 8 of decomposition, or 126 K (24%; +37 K) with graphite, against 86 K. Temperatures outside 50 to 650 °C count as those ends, and without graphite 9 of the 15 precursors didn't decompose below 650 °C. Most of the processes that grew the metal burn the ligands of Ru, Rh or Ir, and none confirms the model's growth from a chloride, or of a silicide or an aluminide.", "Against the tabulated enthalpies of 26 whole reactions of 12 precursors (halides, carbonyls and RuO₄), for each molecule of precursor, the mean absolute error was 1.57 eV (47% of the mean size) in rev-vdW-DF2, 1.59 (47%) in r²SCAN+rVV10, 1.94 (57%) in optB88-vdW and 1.76 (52%) in RPBE. Every one was too far uphill in every method, so the methods' spread doesn't show this error. VASP repeated three of them in all but RPBE, and was a further 0.05 to 0.36 eV uphill (2% to 13% of the error). In rev-vdW-DF2, 93 differences between them of over 0.3 eV (5.1 on average) were 15% off, and 95% had the right sign. So rev-vdW-DF2 missed our pass mark (0.5 eV and 15%). For 3 that burn two precursors' ligands, the mean absolute error was 5.53 eV (8.9% of the mean size) in rev-vdW-DF2, 4.46 (7.1%) in r²SCAN+rVV10, 5.67 (9.1%) in optB88-vdW and 4.88 (7.8%) in RPBE. So rev-vdW-DF2 missed our pass mark (the same).", "Against 15 barriers of small molecules on Ru, Rh, Ir and NiAl, derived from measurements (three are those of functionals that match molecular beams, one of them RPBE), the mean absolute error was 0.41 eV (46% of the mean size) in rev-vdW-DF2, 0.50 (55%) in r²SCAN+rVV10, 0.35 (39%) in optB88-vdW and 0.16 (18%) in RPBE. On average rev-vdW-DF2 put the 7 from the gas 0.56 eV (77%) too low, the 5 splittings on the surface 0.29 eV (31%) too low and the 3 recombinations 0.28 eV (22%) too high. In rev-vdW-DF2, 29 differences between them of over 0.2 eV (0.87 on average) were 58% off, and 86% had the right sign. So rev-vdW-DF2 missed our pass mark (0.2 eV and 25%, with differences under 50% off and 85% right in sign). RPBE met it. Trends between faces are barely tested. No measured case had a halogen, a precursor or a large ligand, or was on Mo or a silicide.", "Against 9 binding energies of H, O and small molecules on Ru, Rh and Ir, derived from measurements, the mean absolute error was 0.33 eV (29% of the mean size) in rev-vdW-DF2, 0.49 (43%) in r²SCAN+rVV10, 0.33 (29%) in optB88-vdW and 0.29 (25%) in RPBE. In rev-vdW-DF2, all of them were too strong. RPBE's error is mostly that of NH₃ and two alkanes, which it binds too weakly or not at all. In rev-vdW-DF2, 7 differences between them of over 0.2 eV (0.61 on average) were 25% off, and 100% had the right sign. So rev-vdW-DF2 missed our pass mark (0.2 eV and 25%, with differences under 50% off and 85% right in sign). Trends between faces are barely tested. No measured case had a halogen, a precursor or a large ligand, or was on Mo or a compound."], "this_network": {"fragments": 59, "steps": {"with a saddle": 88, "with no saddle on their lowest proposed path": 4, "with an estimated top": 2}, "layers": 16}, "how_steps_are_given": "Each functional's list is the reaction energy and the barrier (electronic, in eV), and log10 of the rate constant per second at 200, 300 and 400 °C. All are for the bare face, and count from reactants that lie apart, so crowding changes them. A rate is the constant times each reactant's coverage, and a landing's is for one site at its dose's pressure. The bonds and the prefactor are rev-vdW-DF2's, and the prefactor goes with the electronic barrier at 300 °C. The lists of fastest steps rank only scissions, chosen transfers and desorption, and not additions or most other reverse steps, which may be faster.", "cycle": {"simulation": "rev-vdW-DF2's at 275 °C", "outcome": "self-limited growth, off the film's composition, with solid C favoured", "its last cycle's balance for each Co atom, to two figures, without traces but with side reactions, which an endless supply of gas can make huge": "Co(Me-amd)2(g) + 1.1 SiH3CH3(g) → 0.11 CoSi2(s) + 0.89 CoSi(s) + 0.73 HMe-amd(g) + 0.88 CH3NCNCH3(g) + 1.4 C2H4(g) + 0.79 HCN(g) + 2.9 H2(g)", "route": "One closed route along that cycle's net flows, for one unit of CoSi. Others run beside it, so its net reaction needn't be the balance.", "net": {"reaction": "Co(Me-amd)2(g) + SiH3CH3(g) → CoSi(s) + HMe-amd(g) + CH3NCNCH3(g) + C2H4(g) + 2 H2(g)", "electronic energy, and free energy at 200, 300 and 400 °C with each gas at 1 bar, in eV": {"rev-vdW-DF2": [-0.06, -2.06, -2.44, -2.81], "r²SCAN+rVV10": [0.46, -1.54, -1.92, -2.29], "optB88-vdW": [0.26, -1.74, -2.12, -2.49], "RPBE": [-0.22, -2.22, -2.59, -2.97]}, "agreement": "The functionals agree on the sign at 300 °C, where they differ by up to 0.67 eV, or 30% of its mean size.", "by_other_methods": {"about": "Enthalpy at 298 K, partly from measurement. The gases and the solid's free atoms are in each method, in Gaussians, with rev-vdW-DF2's vibrations. The atoms condense by their elements' measured enthalpies of sublimation (CRC Handbook, 2000), and a compound forms from its elements in rev-vdW-DF2. It has no spin–orbit coupling, whose lowering of a heavy atom would put deposition further downhill. No rate or simulation uses it. Against the tabulated enthalpies of 12 reductions of gaseous halides and oxides by H₂, the mean absolute error was 0.46 eV (20% of the mean size) in ωB97M-V, 0.55 (23%) in ωB97M(2) and 0.35 (15%) in CCSD(T). So ωB97M-V missed our pass mark (0.5 eV and 15%). On the 26 reactions by which the slabs' methods were checked, the mean absolute error was 0.72 eV (21% of the mean size) in ωB97M-V, 0.85 (25%) in ωB97M(2) and 0.32 (9.4%) in CCSD(T). On the 3 that burn ligands, the mean absolute error was 1.68 eV (2.7% of the mean size) in ωB97M-V, 1.68 (2.7%) in ωB97M(2) and 0.32 (2.1%) in CCSD(T) (on the 1 that gave a value). No scored case had Rh or Ir. The double hybrid ωB97M(2) can break down on Ni and Co complexes: it gives 4.0 eV for Ni(CO)4 → Ni + 4 CO, over twice CCSD(T)'s 1.9. No scored case had Co.", "enthalpy_at_25_°C_eV": {"ωB97M-V": 0.06, "ωB97M(2)": 0.26}}}, "doses": [{"dose": "Co(Me-amd)2", "sum": "Co(Me-amd)2(g) + Si* → CoSi(s) + HMe-amd(g) + CH3NCNCH3(g) + 1/2 C2H4(g)", "steps": [{"step": "Co(Me-amd)2(g) → Co(Me-amd)2*", "rev-vdW-DF2": [-4.1, 0.0, 3.7, 3.7, 3.7], "r²SCAN+rVV10": [-4.21, 0.0, 3.7, 3.7, 3.7], "optB88-vdW": [-4.09, 0.0, 3.7, 3.7, 3.7], "RPBE": [-1.79, 0.0, 3.7, 3.7, 3.7]}, {"step": "Co(Me-amd)2* → Co(Me-amd)* + Me-amd*", "note": "Its lowest proposed path had no saddle. Any further barrier is the height of a pose on that path over the lowest one.", "rev-vdW-DF2": [-1.07, 0.06, 11.2, 11.4, 11.4], "r²SCAN+rVV10": [-1.19, 0.0, 12.0, 11.9, 11.9], "optB88-vdW": [-1.01, 0.1, 10.8, 11.0, 11.1], "RPBE": [-1.37, 0.08, 11.0, 11.2, 11.3], "log10_prefactor": 11.9}, {"step": "Co(Me-amd)* → Co* + Me-amd*", "note": "Its lowest proposed path had no saddle. Any further barrier is the height of a pose on that path over the lowest one.", "rev-vdW-DF2": [0.31, 0.98, 2.3, 4.2, 5.5], "r²SCAN+rVV10": [-0.07, 0.82, 4.0, 5.5, 6.7], "optB88-vdW": [0.38, 1.0, 2.1, 4.0, 5.4], "RPBE": [-0.1, 2.2, 3.8], "log10_prefactor": 12.8}, {"step": "Me-amd* → CH3NC(CH2)NCH3* + H*", "rev-vdW-DF2": [0.24, 0.87, 4.7, 6.0, 6.9], "r²SCAN+rVV10": [0.18, 0.85, 4.9, 6.2, 7.1], "optB88-vdW": [0.26, 0.95, 3.8, 5.3, 6.3], "RPBE": [0.51, 1.18, 1.4, 3.2, 4.6], "bonds_at_the_saddle": "C–H 1.53 Å", "log10_prefactor": 13.6}, {"step": "CH3NC(CH2)NCH3* → CH3NCNCH3* + CH2*", "note": "Its lowest proposed path had no saddle. Any further barrier is the height of a pose on that path over the lowest one.", "rev-vdW-DF2": [0.06, 2.3, 4.5, 6.0], "r²SCAN+rVV10": [-0.07, 1.15, 2.9, 5.0, 6.4], "optB88-vdW": [0.13, 1.22, 2.2, 4.4, 5.9], "RPBE": [-0.19, 0.99, 4.6, 6.3, 7.6], "log10_prefactor": 15.1}, {"step": "Me-amd* + H* → HMe-amd*", "rev-vdW-DF2": [0.36, 1.19, 1.2, 3.3, 4.7], "r²SCAN+rVV10": [0.58, 1.32, -0.2, 2.1, 3.8], "optB88-vdW": [0.31, 1.22, 0.9, 3.0, 4.5], "RPBE": [0.05, 1.26, 0.5, 2.7, 4.3], "bonds_at_the_saddle": "N–H 1.47 Å", "log10_prefactor": 13.7}, {"step": "HMe-amd* → HMe-amd(g)", "rev-vdW-DF2": [1.53, 1.53, 2.5, 5.2, 7.0], "r²SCAN+rVV10": [1.74, 1.74, 0.3, 3.4, 5.5], "optB88-vdW": [1.56, 1.56, 2.2, 4.9, 6.8], "RPBE": [13.0, 13.1, 13.1], "log10_prefactor": 18.7}, {"step": "CH3NCNCH3* → CH3NCNCH3(g)", "rev-vdW-DF2": [2.44, 2.44, -6.4, -2.0, 1.0], "r²SCAN+rVV10": [2.82, 2.82, -10.4, -5.4, -1.8], "optB88-vdW": [2.39, 2.39, -5.9, -1.6, 1.4], "RPBE": [1.29, 1.29, 5.8, 8.1, 9.6], "log10_prefactor": 19.4}, {"step": "2 CH2* → C2H4*", "times": "1/2", "rev-vdW-DF2": [0.01, 0.72, 4.9, 6.3, 7.2], "r²SCAN+rVV10": [0.01, 0.73, 4.8, 6.1, 7.1], "optB88-vdW": [0.08, 0.73, 4.7, 6.1, 7.1], "RPBE": [-0.03, 0.72, 4.8, 6.2, 7.2], "bonds_at_the_saddle": "C–C 2.18 Å", "log10_prefactor": 12.5}, {"step": "C2H4* → C2H4(g)", "times": "1/2", "rev-vdW-DF2": [0.76, 0.76, 9.4, 10.7, 11.6], "r²SCAN+rVV10": [1.09, 1.09, 5.9, 7.8, 9.1], "optB88-vdW": [0.63, 0.63, 10.8, 11.9, 12.6], "RPBE": [0.1, 0.1, 13.0, 13.1, 13.1], "log10_prefactor": 17.4}, {"step": "Co* → Co(s)", "reaction_energy_eV": {"rev-vdW-DF2": 0.24, "r²SCAN+rVV10": 0.29, "optB88-vdW": 0.21, "RPBE": 0.38}}, {"step": "1/2 Co(s) + Si* → 1/2 CoSi2(s)", "times": "2", "reaction_energy_eV": {"rev-vdW-DF2": -0.63, "r²SCAN+rVV10": -0.51, "optB88-vdW": -0.66, "RPBE": -0.47}}, {"step": "CoSi2(s) → CoSi(s) + Si*", "reaction_energy_eV": {"rev-vdW-DF2": 0.13, "r²SCAN+rVV10": 0.12, "optB88-vdW": 0.24, "RPBE": -0.01}}]}, {"dose": "SiH3CH3", "sum": "SiH3CH3(g) → 1/2 C2H4(g) + 2 H2(g) + Si*", "steps": [{"step": "SiH3CH3(g) → SiH3CH3*", "rev-vdW-DF2": [-0.28, 0.0, 5.1, 5.0, 5.0], "r²SCAN+rVV10": [-0.28, 0.0, 5.1, 5.0, 5.0], "optB88-vdW": [-0.35, 0.0, 5.1, 5.0, 5.0], "RPBE": [0.14, 0.14, 1.4, 1.9, 2.3]}, {"step": "SiH3CH3* → SiH2CH3* + H*", "rev-vdW-DF2": [-0.95, 0.4, 8.0, 8.7, 9.1], "r²SCAN+rVV10": [-1.23, 0.24, 9.8, 10.1, 10.3], "optB88-vdW": [-0.78, 0.5, 6.9, 7.8, 8.3], "RPBE": [-0.72, 6.5, 7.4, 8.1], "bonds_at_the_saddle": "Si–H 1.69 Å", "log10_prefactor": 12.2}, {"step": "SiH2CH3* → SiHCH3* + H*", "rev-vdW-DF2": [-0.38, 0.13, 11.3, 11.4, 11.6], "r²SCAN+rVV10": [-0.6, 0.0, 12.7, 12.7, 12.6], "optB88-vdW": [-0.29, 0.19, 10.7, 10.9, 11.1], "RPBE": [-0.39, 0.14, 11.2, 11.4, 11.5], "bonds_at_the_saddle": "Si–H 2.15 Å", "log10_prefactor": 12.6}, {"step": "SiHCH3* → SiCH3* + H*", "rev-vdW-DF2": [-0.23, 0.82, 4.4, 5.9, 6.9], "r²SCAN+rVV10": [-0.48, 0.82, 4.4, 5.8, 6.9], "optB88-vdW": [-0.06, 0.84, 4.2, 5.7, 6.7], "RPBE": [-0.39, 0.81, 4.5, 5.9, 6.9], "bonds_at_the_saddle": "Si–H 2.43 Å", "log10_prefactor": 13.1}, {"step": "SiCH3* → CH3* + Si*", "rev-vdW-DF2": [0.38, 1.54, -3.4, -0.6, 1.4], "r²SCAN+rVV10": [0.53, 1.85, -6.8, -3.4, -1.0], "optB88-vdW": [0.33, 1.44, -2.4, 0.2, 2.1], "RPBE": [0.55, 1.77, -5.9, -2.7, -0.4], "bonds_at_the_saddle": "C–Si 2.21 Å", "log10_prefactor": 12.9}, {"step": "CH3* → CH2* + H*", "rev-vdW-DF2": [0.32, 0.73, 6.0, 7.1, 7.9], "r²SCAN+rVV10": [0.25, 0.67, 6.6, 7.6, 8.4], "optB88-vdW": [0.4, 0.83, 4.9, 6.2, 7.2], "RPBE": [0.43, 0.85, 4.7, 6.1, 7.0], "bonds_at_the_saddle": "C–H 1.74 Å", "log10_prefactor": 13.5}, {"step": "2 CH2* → C2H4*", "times": "1/2", "values": "as above"}, {"step": "C2H4* → C2H4(g)", "times": "1/2", "values": "as above"}, {"step": "2 H* → H2*", "times": "2", "rev-vdW-DF2": [0.66, 1.22, 1.5, 3.9, 5.5], "r²SCAN+rVV10": [0.96, 1.37, -0.1, 2.6, 4.4], "optB88-vdW": [0.55, 1.17, 2.0, 4.3, 5.9], "RPBE": [0.55, 1.6, 3.9, 5.6], "bonds_at_the_saddle": "H–H 0.77 Å", "log10_prefactor": 14.6}, {"step": "H2* → H2(g)", "times": "2", "rev-vdW-DF2": [0.05, 0.05, 11.2, 11.2, 11.1], "r²SCAN+rVV10": [0.04, 0.04, 11.3, 11.3, 11.2], "optB88-vdW": [0.06, 0.06, 11.1, 11.1, 11.0], "RPBE": [-0.01, 0.0, 11.9, 11.7, 11.6], "log10_prefactor": 11.6}]}]}, "competing_reactions": {"fastest_steps_of_each_reactant_and_ligand": {"Co(Me-amd)2*": [{"step": "Co(Me-amd)2* → Co(Me-amd)* + Me-amd*", "values": "as above"}, {"step": "Co(Me-amd)2* → Co(CH3NC(CH2)NCH3)(Me-amd)* + H*", "rev-vdW-DF2": [-0.29, 0.68, 6.9, 7.9, 8.5], "r²SCAN+rVV10": [-0.48, 0.56, 8.1, 8.9, 9.4], "optB88-vdW": [-0.22, 0.81, 5.5, 6.7, 7.5], "RPBE": [0.05, 1.05, 2.9, 4.6, 5.7], "bonds_at_the_saddle": "C–H 1.46 Å", "log10_prefactor": 13.8}, {"step": "Co(Me-amd)2* + H* → Co(Me-amd)* + HMe-amd*", "rev-vdW-DF2": [-0.71, 0.78, 5.5, 6.8, 7.8], "r²SCAN+rVV10": [-0.61, 0.87, 4.5, 6.1, 7.1], "optB88-vdW": [-0.7, 0.83, 5.0, 6.4, 7.5], "RPBE": [-1.32, 0.77, 5.6, 6.9, 7.9], "bonds_at_the_saddle": "Co–N 2.16 Å, N–H 1.38 Å", "log10_prefactor": 13.7}, {"step": "Co(Me-amd)2* → Co(Me-amd)2(g)", "rev-vdW-DF2": [4.1, 4.1, -19.4, -12.0, -6.9], "r²SCAN+rVV10": [4.21, 4.21, -20.6, -13.0, -7.7], "optB88-vdW": [4.09, 4.09, -19.3, -11.9, -6.8], "RPBE": [1.79, 1.79, 5.2, 8.3, 10.4], "log10_prefactor": 24.0}], "SiH3CH3*": [{"step": "SiH3CH3* → SiH3CH3(g)", "rev-vdW-DF2": [0.28, 0.28, 12.2, 12.6, 12.7], "r²SCAN+rVV10": [0.28, 0.28, 12.2, 12.6, 12.8], "optB88-vdW": [0.35, 0.35, 11.5, 11.9, 12.2], "RPBE": [-0.14, 0.0, 13.0, 13.1, 13.1], "log10_prefactor": 15.0}, {"step": "SiH3CH3* → SiH2CH3* + H*", "values": "as above"}, {"step": "SiH3CH3* → SiH3* + CH3*", "rev-vdW-DF2": [-0.74, 1.71, -6.2, -3.1, -0.9], "r²SCAN+rVV10": [-0.99, 1.65, -5.6, -2.6, -0.5], "optB88-vdW": [-0.61, 1.8, -7.2, -3.9, -1.6], "RPBE": [-0.44, 1.96, -8.9, -5.4, -2.8], "bonds_at_the_saddle": "C–Si 2.39 Å", "log10_prefactor": 11.9}], "Me-amd*": [{"step": "Me-amd* → CH3NC(CH2)NCH3* + H*", "values": "as above"}]}, "the_precursor_alone": {"about": "One dose and purge of the precursor on the clean face at 400 °C, in rev-vdW-DF2's simulation.", "gases_given_off_less_taken_up_per_nm2": {"CH3NCNCH3(g)": 110, "Co(Me-amd)2(g)": -100, "HMe-amd(g)": 90, "C2H4(g)": 56, "H2(g)": 14, "HCN(g)": 6.9, "CH3(g)": 0.45}, "left_on_each_nm2": {"Co*": 3.6}, "one_of_its_routes": "Co(Me-amd)2(g) → Co(s) + HMe-amd(g) + CH3NCNCH3(g) + 1/2 C2H4(g)", "steps": [{"step": "Co(Me-amd)2(g) → Co(Me-amd)2*", "values": "as above"}, {"step": "Co(Me-amd)2* → Co(Me-amd)* + Me-amd*", "values": "as above"}, {"step": "Me-amd* → CH3NC(CH2)NCH3* + H*", "values": "as above"}, {"step": "Co(Me-amd)* + H* → Co* + HMe-amd*", "note": "Its top isn't a converged saddle, but is held where a learned potential's was.", "rev-vdW-DF2": [0.67, 1.03, 0.8, 2.9, 4.4], "r²SCAN+rVV10": [0.51, 0.99, 1.2, 3.2, 4.7], "optB88-vdW": [0.69, 1.04, 0.6, 2.8, 4.3], "RPBE": [0.59, 0.97, 1.4, 3.4, 4.8], "log10_prefactor": 12.0}, {"step": "HMe-amd* → HMe-amd(g)", "values": "as above"}, {"step": "CH3NC(CH2)NCH3* → CH3NCNCH3* + CH2*", "values": "as above"}, {"step": "CH3NCNCH3* → CH3NCNCH3(g)", "values": "as above"}, {"step": "2 CH2* → C2H4*", "times": "1/2", "values": "as above"}, {"step": "C2H4* → C2H4(g)", "times": "1/2", "values": "as above"}, {"step": "Co* → Co(s)", "values": "as above"}]}, "by_thermodynamics": {"about": "Each reactant's most favourable overall reaction by itself or with the film, whatever its rate, among the calculated solids and this network's gases, by rev-vdW-DF2's free energy at 300 °C.", "Co(Me-amd)2": {"reaction": "12 CoSi2(s) + Co(Me-amd)2(g) → Si3N4(s) + 13 CoSi(s) + 8 SiC(s) + 9 H2(g)", "electronic energy, and free energy at 200, 300 and 400 °C with each gas at 1 bar, in eV": {"rev-vdW-DF2": [-10.96, -15.92, -16.57, -17.21], "r²SCAN+rVV10": [-11.09, -16.06, -16.7, -17.34], "optB88-vdW": [-11.5, -16.46, -17.11, -17.75], "RPBE": [-7.06, -12.03, -12.67, -13.31]}, "agreement": "The functionals agree on the sign at 300 °C, where they differ by up to 4.44 eV, or 28% of its mean size."}, "SiH3CH3": {"reaction": "SiH3CH3(g) → SiC(s) + 3 H2(g)", "electronic energy, and free energy at 200, 300 and 400 °C with each gas at 1 bar, in eV": {"rev-vdW-DF2": [-0.01, -1.2, -1.38, -1.57], "r²SCAN+rVV10": [0.08, -1.11, -1.29, -1.48], "optB88-vdW": [0.03, -1.17, -1.35, -1.53], "RPBE": [0.6, -0.59, -0.77, -0.96]}, "agreement": "The functionals agree on the sign at 300 °C, where they differ by up to 0.61 eV, or 51% of its mean size."}}, "decomposition_in_the_gas": {"method": "Single points in Gaussian bases in our DFT code, on PBE0-D3(BJ) structures, for the single steps that a search with the learned potential OrbMol-v2 found likeliest. Saddles have transition-state theory's rates, and bonds that break without one a ceiling, from rejoining at every collision. The rates are for 10 Pa of the vapour in 100 Pa of N2, and are forward ones alone, so less is lost where the products rejoin. Surfaces, chains and routes of several steps aren't counted, and can be far faster. Against 5 measured rates of silanes' and aluminium alkyls' eliminations at high pressure, the rates were off by a mean factor of 18.1 in ωB97M-V, 19.8 in PBE0-D3(BJ) and 86.0 in r²SCAN-D4. As free-energy barriers, in ωB97M-V, 8 differences between them of over 0.2 eV (0.68 on average) were 29% off, and 100% had the right sign. So ωB97M-V missed our pass mark (tenfold, with differences under 50% off and 85% right in sign). No transition metal's rate was checked, nor the slowing at low pressure. These rates aren't in the simulation.", "Co(Me-amd)2": {"fastest_at_400_°C": "Co(Me-amd)2 → CoH(Me-amd) + CH3NC(CH3)NCH2", "log10 of a ceiling on the calculated channels' forward rate per second at 200, 300 and 400 °C": {"ωB97M-V": [-8.4, -3.3, 0.2], "PBE0-D3(BJ)": [-9.8, -4.4, -0.7], "r²SCAN-D4": [-8.3, -3.6, -0.1], "ωB97M(2)": [-9.2, -4.0, -0.3]}}, "SiH3CH3": {"fastest_at_400_°C": "SiH3CH3 → SiHCH3 + H2", "doubts": ["This molecule is one of the check's. At 915 °C and high pressure, ωB97M-V's rate for single molecules is 1.8 times too slow."], "log10 of the calculated channels' forward rate per second at 200, 300 and 400 °C": {"ωB97M-V": [-14.1, -9.2, -5.7], "PBE0-D3(BJ)": [-12.9, -8.2, -4.9], "r²SCAN-D4": [-12.6, -7.9, -4.7], "ωB97M(2)": [-15.1, -10.0, -6.4], "CCSD(T)": [-14.6, -9.5, -6.0]}}}}, "simulated_growth": {"about": "Simulated every 25 °C. Growth is the metal's atoms a nm² in the last cycle, and counts from 0.15. It's unlimited, as in chemical vapour deposition, if it's over 30 or if a dose of the precursor by itself still deposits over a quarter as much after 200 to 1,900 s of it, on the shared steps, which lack any traps or routes that this cycle's add. That deposit may then still be changing, by tenfold or more. What one reactant deposits otherwise is named at about that share, and etching is a net loss of the metal. Such rates assume an endless supply of gas. Self-limited growth needn't be saturated, since the cycle may clear the residues that stop a reactant by itself. A window is where growth is self-limited, the metal's share of the deposit is within 9 at.% of the film's, the precursor doesn't go on depositing with its residues, and no foreign solid is named. One is named only if it's favoured at the end of every dose (in unlimited growth, of the precursor's), among the elements and the incomplete set of compounds, nearly all binary, that were calculated. The face also has to hold over one atom a nm² of each of its foreign elements, even if only in whole ligands, so a solid may be favoured within a window too. Of several, the one that gains most for each of its atoms is named, though another may be more stable. Where the cycles swing, and no solid passes that test in all of them, one that passes it in over half of them is named. Wherever growth passed those tests as self-limited, up to five cycles were also run with the precursor's dose 100 times as long, and likewise with that of any co-reactant with Al or Zn. The precursor's part of a deposit is its metal, and that co-reactant's is all the rest. Unless that part was then under 4.5 atoms a nm², or under 7.5 times the usual growth, whole runs followed with the dose 10 and 100 times as long, and one that swings gives its mean. A rise from one length to the next is steep if each usual dose's length adds over 0.15 atoms a nm², and over a quarter of the usual growth. Growth doesn't count as self-limited where that part passes 45 atoms a nm² (80 for the precursor on a metal, with a co-reactant of Si or B, or with one of Al or Zn where the precursor alone deposits under 0.15) with or after a steep rise, even if it then levels off. Where the hundredfold dose gave under 45, but over 13.5 and over 22.5 times the usual growth, a dose 1,000 times as long was run too, which counts only if its own rise is steep. All those runs start from the clean face, which a longer dose can poison sooner, so a rise can be missed. The amounts are given up to 400 °C, and not for the further runs. All four functionals put every checked deposition from a halide, a carbonyl or RuO4 too far uphill, by about half of its enthalpy's mean size, so a lack of growth, or etching, may be false even where they agree.", "doubt": "Any metal from the precursor by itself grows at this compound face's rates, though it would soon cover the face, so such growth may be false. As the precursor lands, a ligand already lets go of much of its hold on the metal, so its binding includes that, and its first barriers aren't those of the whole molecule. Whether a search finds such a form is partly chance, and can make similar precursors' binding differ by over 2 eV. The precursor's carbon has no sink in the model's main runs, so any that stays shuts the face, and limits the growth by assumption. A lack of deposition by the precursor alone, or a window's upper end, is therefore no sign that it's stable. In the other limit, if its carbon can also become graphite with no barrier, which may be too easy, the precursor alone first goes on depositing at 250 °C in rev-vdW-DF2. Only bare C atoms and chains become graphite, so any other fragments can jam the face, and delay that by over 100 K. Each functional takes free Co(Me-amd)2 at its own lowest spin, with 1 unpaired electron in rev-vdW-DF2, but 3 in r²SCAN+rVV10. On the face they all began from rev-vdW-DF2's spin, so one that favours another may bind it too weakly, by up to several tenths of an eV. At 200 °C in rev-vdW-DF2, where no growth is given, Co starts to deposit within 200 more cycles, though perhaps not as the pure film. A functional was run so long at one temperature at most, so growth may start late at others too. In rev-vdW-DF2 at 300 to 400 °C a dose converts or removes nearly all of the main solid in the one layer within reach, so with a deeper reach it might go on.", "rev-vdW-DF2": {"outcomes": {"50 to 200 °C": "no growth of CoSi2, with solid C favoured", "225 to 275 °C": "self-limited growth, off the film's composition, with solid C favoured", "300 °C": "self-limited growth, with solid C favoured; a dose converts or removes nearly all of the main solid within reach, so the amounts may depend on that assumed depth", "325 to 425 °C": "unlimited growth, with solid C favoured; a dose converts or removes nearly all of the main solid within reach, so the amounts may depend on that assumed depth", "450 °C": "unlimited growth, with solid C favoured", "475 to 650 °C": "unlimited growth, off the film's composition, with solid C favoured"}, "°C": [100, 150, 200, 250, 300, 350, 400], "Co in a cycle": [0, 0, 0.068, 3.7, 21, 52, 130], "Si in a cycle": [0, 0, 0.066, 3.7, 34, 100, 250], "Co from the precursor alone, with no sink for its carbon": [0, 0, 0.029, 0.15, 2.5, 12, 87], "Co from the precursor alone, if its residues can form solids, and its carbon graphite, with no barrier": [0, 0, 0.029, 0.15, 2.5, 12, 87], "still_changing_in_the_last_cycle": "200 °C", "C left in broken ligands by its first dose": [17, 13, 15, 17, 0.25, 0.011, 0.017], "at_200_°C_where_the_cycles_give_no_growth": {"left_on_each_nm2": {"SiCH3*": 3.4, "Co(Me-amd)*": 3.0, "SiN(C(CH3)(NCH3))(CH3)*": 1.6, "Co*": 1.5}, "Co in a cycle, as the mean of the last 20 of 200 more": 0.18, "most_limiting_step": "SiCH3* → CH3* + Si*, in the dose and purge of SiH3CH3. Its barrier on the bare face is 1.54 eV. Made ten times faster both ways, it raises the growth a few cycles later from 0.069 to 0.64, the most of 13 tried that pile up no residue. Over the last 20 of 200 more cycles the mean growth is 0.6 with that haste, and 0.18 without."}}, "r²SCAN+rVV10": {"outcomes": {"50 °C": "no growth of CoSi2", "75 to 150 °C": "no growth of CoSi2, with solid C favoured", "175 to 650 °C": "unlimited growth, off the film's composition, with solid C favoured"}, "°C": [100, 150, 200, 250, 300, 350, 400], "Co in a cycle": [0, 0.048, 2.1, 9.8, 98, 750, 4600], "Si in a cycle": [0, 0, 0.012, 0.062, 0.86, 8.0, 50], "Co from the precursor alone, with no sink for its carbon": [0, 0.029, 2.1, 9.8, 98, 750, 4600], "Co from the precursor alone, if its residues can form solids, and its carbon graphite, with no barrier": [0, 0.029, 2.1, 9.8, 98, 750, 4600], "C left in broken ligands by its first dose": [18, 14, 22, 21, 13, 8.4, 2.2], "at_150_°C_where_the_cycles_give_no_growth": {"left_on_each_nm2": {"SiN(C(CH3)(NCH3))(CH3)*": 3.2, "Co(Me-amd)*": 3.0, "Co*": 2.3, "H*": 0.16}, "most_limiting_step": "Co(Me-amd)* + H* → Co* + HMe-amd*, in the dose and purge of Co(Me-amd)2. Its barrier on the bare face is 0.99 eV. Made ten times faster both ways, it raises the growth a few cycles later from 0.048 to 0.45, the most of 7 tried that pile up no residue. Over the last 20 of 200 more cycles the mean growth is 0.26 with that haste, and 0.046 without. It makes a bare adatom, which real growth may not need."}}, "optB88-vdW": {"outcomes": {"50 °C": "no growth of CoSi2", "75 to 200 °C": "no growth of CoSi2, with solid C favoured", "225 to 250 °C": "self-limited growth, off the film's composition, with solid C favoured", "275 °C": "self-limited growth, with solid C favoured; a dose converts or removes nearly all of the main solid within reach, so the amounts may depend on that assumed depth", "300 to 325 °C": "self-limited growth; a dose converts or removes nearly all of the main solid within reach, so the amounts may depend on that assumed depth", "350 to 475 °C": "unlimited growth, with solid C favoured; a dose converts or removes nearly all of the main solid within reach, so the amounts may depend on that assumed depth", "500 °C": "unlimited growth, with solid C favoured", "525 to 650 °C": "unlimited growth, off the film's composition, with solid C favoured"}, "°C": [100, 150, 200, 250, 300, 350, 400], "Co in a cycle": [0, 0, 0.12, 7.4, 25, 46, 66], "Si in a cycle": [0, 0, 0.12, 9.6, 49, 91, 130], "Co from the precursor alone, with no sink for its carbon": [0, 0, 0.01, 0.029, 1.1, 4.2, 23], "Co from the precursor alone, if its residues can form solids, and its carbon graphite, with no barrier": [0, 0, 0.01, 0.029, 1.1, 4.2, 23], "still_changing_in_the_last_cycle": "50 °C", "C left in broken ligands by its first dose": [14, 14, 15, 14, 1.4, 0.0091, 0.017], "at_200_°C_where_the_cycles_give_no_growth": {"left_on_each_nm2": {"Co(Me-amd)*": 2.9, "SiN(C(CH3)(NCH3))(CH3)*": 2.5, "SiCH3*": 1.4, "Co*": 0.96}, "most_limiting_step": "SiCH3* → CH3* + Si*, in the dose and purge of SiH3CH3. Its barrier on the bare face is 1.44 eV. Made ten times faster both ways, it raises the growth a few cycles later from 0.12 to 0.97, the most of 12 tried that pile up no residue. Over the last 20 of 200 more cycles the mean growth is 0.95 with that haste, and 0.12 without."}}, "RPBE": {"outcomes": {"50 to 75 °C": "no growth of CoSi2", "100 to 325 °C": "no growth of CoSi2, with solid C favoured", "350 to 425 °C": "self-limited growth, off the film's composition, with solid C favoured", "450 to 475 °C": "self-limited growth, off the film's composition", "500 to 625 °C": "self-limited growth, off the film's composition; the precursor by itself deposits more if its residues can form Co3C (which is unstable to its elements at 300 °C, and so stands for an impure film)", "650 °C": "unlimited growth, off the film's composition, with solid C favoured; the precursor by itself deposits more if its residues can form Co3C (which is unstable to its elements at 300 °C, and so stands for an impure film)"}, "°C": [100, 150, 200, 250, 300, 350, 400], "Co in a cycle": [0, 0, 0, 0, 0.014, 0.17], "Si in a cycle": [0, 0, 0, 0, 0.014, 0.083, 0.24], "Co from the precursor alone, with no sink for its carbon": [0, 0, 0, 0, 0, 0, 0.013], "Co from the precursor alone, if its residues can form solids, and its carbon graphite, with no barrier": [0, 0, 0, 0, 0, 0, 0.019], "still_changing_in_the_last_cycle": "325 °C", "C left in broken ligands by its first dose": [12, 12, 13, 12, 12, 0.32, 0], "at_325_°C_where_the_cycles_give_no_growth": {"left_on_each_nm2": {"Co*": 3.0, "Co(Me-amd)*": 2.9, "SiCH3*": 0.43}, "most_limiting_step": "SiH3CH3* → SiH2CH3* + H*, in the dose and purge of SiH3CH3. Its barrier on the bare face is 0.54 eV. Made ten times faster both ways, it raises the growth a few cycles later from 0.081 to 0.45, the most of 10 tried that pile up no residue. Over the last 20 of 200 more cycles the mean growth is 0.43 with that haste, and 0.084 without."}}, "rev-vdW-DF2, if every adsorbate crowds every other": {"50 to 100 °C": "no growth of CoSi2", "125 to 225 °C": "no growth of CoSi2, with solid C favoured", "250 to 300 °C": "self-limited growth, off the film's composition, with solid C favoured", "325 °C": "unlimited growth, with solid C favoured", "350 to 475 °C": "no growth of CoSi2", "500 to 650 °C": "unlimited growth, off the film's composition, with solid C favoured"}}, "one_simulated_cycle": {"about": "Cycle 28 of rev-vdW-DF2's simulation at 275 °C, on each nm². Only the largest amounts are given.", "doses": [{"dose": "Co(Me-amd)2", "gases_given_off_less_taken_up": {"Co(Me-amd)2(g)": -12, "CH3NCNCH3(g)": 11, "C2H4(g)": 9.1, "HMe-amd(g)": 8.9, "H2(g)": 6.0, "HCN(g)": 5.4, "CH3(g)": 0.0091}, "left_after_its_purge": {"SiCH3*": 1.8, "Co*": 1.7, "CH3NCNCH3*": 1.2, "SiN(C(CH3)(NCH3))(CH3)*": 0.86, "Co(Me-amd)*": 0.074, "H*": 0.07}, "change_in_solids": {"CoSi(s)": 7.4, "Co2Si(s)": 1.9, "CoSi2(s)": -0.79}}, {"dose": "SiH3CH3", "gases_given_off_less_taken_up": {"H2(g)": 29, "SiH3CH3(g)": -14, "C2H4(g)": 7.9, "HCN(g)": 4.3, "CH3NCNCH3(g)": 0.026}, "left_after_its_purge": {"Si*": 7.7, "SiCH3*": 2.7}, "change_in_solids": {"CoSi(s)": 3.5, "CoSi2(s)": 2.1, "Co2Si(s)": -1.9}}]}, "simulated_window_up_to_400_°C": {"rev-vdW-DF2": "none", "r²SCAN+rVV10": "none", "optB88-vdW": "300 to 325 °C", "RPBE": "none", "agreement": "The functionals disagree on whether there is one.", "rev-vdW-DF2, if every adsorbate crowds every other": "none", "what the precursor's own deposition leaves of each window if its carbon can also become graphite with no barrier": {"optB88-vdW": "300 to 325 °C"}, "self-limited growth, without the window's other conditions": {"rev-vdW-DF2": "225 to 300 °C", "r²SCAN+rVV10": "none", "optB88-vdW": "225 to 325 °C", "RPBE": "350 to 400 °C"}}}